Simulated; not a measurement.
{"formula": "AgIn5Se8", "space_group": "P-42m", "property": "point defect", "of": {"defect": "In on Ag's site"}, "method": {"name": "HSE06 supercell at one k-point, with the atoms held where r²SCAN+rVV10 left them after a search in PBEsol, and corrected for its size", "program": "VASP 6.6.1, with our DFT code for the band gap and the permittivities, and pydefect 0.10.1 for the correction"}, "notes": ["Charges from +2 to 0 were calculated, in a supercell of 56 atoms whose images lie 11.6 Å apart. There, at one mean-value k-point, away from Γ, VASP relaxed ten defect structures with PBEsol, and then, with r²SCAN+rVV10, the best at each charge that the defect held. A relaxation stops, often at its first step in the second functional, once it is predicted to gain under 4 meV more in the first or 8 meV in the second, and that gain is counted. One that runs out of steps may have up to 50 meV left. The size correction (after Kumagai and Oba) uses a static permittivity of 10.4 to 11.5 by axis.", "Only the nearest neighbours are listed, so longer bonds may be left out.", "A shallow level's depth isn't the hybrid's own, since the model takes its mass and permittivity from the study in r²SCAN.", "The remaining notes are on the crystal's structure and ground state.", "A real form can lie above another if it is made at high pressure or temperature. DFT can also misrank two forms, as r²SCAN puts rutile above anatase, and hcp Co above bcc.", "r²SCAN+rVV10 puts Cu's and Ag's filled d levels too high, so such a compound's gap is typically 0.6 to 1.1 eV too narrow, and can close."], "caution": "Some of these results are doubtful; see the notes after them.", "structure": {"cell": {"a": 5.799, "c": 11.761}, "sites": [["Ag", "1a", 0, 0, 0], ["In", "1b", 0.5, 0.5, 0.5], ["In", "4m", 0, 0.5, 0.2453], ["Se", "4n", 0.225, 0.225, 0.3883], ["Se", "4n", 0.2754, 0.2754, 0.8836]], "relaxed_in": "r²SCAN+rVV10", "starting_structure": "a measured one from the Crystallography Open Database"}, "values": {"host_band_gap_eV": 1.18, "stable_charges": [2, 1, 0], "further_charges_may_be_stable": true, "transition_levels": [{"charges": "+2/+1", "above_valence_band_eV": 1.12, "below_conduction_band_eV": 0.06, "kind": "shallow donor"}, {"charges": "+1/0", "above_valence_band_eV": 1.17, "below_conduction_band_eV": 0.02, "kind": "shallow donor"}]}, "ground_state": {"method": "r²SCAN+rVV10", "program": "our DFT code", "energy_above_hull_meV_per_atom": 6, "magnetic_order": "none"}, "notes_on_the_results": {"notes": ["VASP then ran HSE06 on two of the defect's structures and on the perfect cell, with the atoms held. Those are the states that were stable in r²SCAN or might become so, and the hybrid hasn't tested any other charge. The valence-band top is the perfect cell's highest level, moved by r²SCAN's step from its k-point to the true top, and the gap of 1.2 eV is HSE06's by our DFT code.", "As the Fermi level rises through the gap, the defect's charge goes from +2 to +1, then 0. (+2/+1) is shallow: no deeper state of its electron was found, and a hydrogen-like model with a calculated band mass of 0.14 free-electron masses binds it by roughly 0.063 eV. (+1/0) is shallow: no deeper state of its electron was found, and a hydrogen-like model with a calculated band mass of 0.14 free-electron masses binds it by roughly 0.016 eV. No negative state was found to be stable in the gap.", "Counting from the valence-band top, the study from r²SCAN+rVV10's energies, in the same gap, has (+2/+1) shallow, about 0.063 eV from the conduction-band bottom by a hydrogen-like model; (+1/0) shallow, about 0.016 eV from the conduction-band bottom by a hydrogen-like model.", "At a charge of +2, it has 4 Se at 2.62 Å, where Ag had 4 Se at 2.64 Å.", "In HSE06 some of the charge is in a band at a charge of +1, so that state is left out.", "No run was made at a negative charge, since the search stops where PBEsol shows no level of the defect's own for more electrons, so such a state isn't ruled out.", "These further numbers aren't settled. A state at a charge of +1 isn't counted, since some of the charge is in a band. If it is counted, then by HSE06's own states, at +2 and +1, (+2/+1) lies 0.30 eV inside the conduction band. The energy of so spread an electron depends on the cell. At its one k-point, the perfect crystal's lowest empty level lies 0.76 eV above the conduction-band bottom, and the electron gains up to 0.08 eV by exchange with itself.", "The remaining notes are on the crystal's structure and ground state.", "The crystal lies 6 meV per atom above another structure of this formula, one built by analogy with a form of AgIn₅S₈, in space group F-43m."], "on_the_method": {"known_error": "This sort of defect wasn't checked systematically, but donors' levels deeper than 0.1 eV were 0.3 eV from measured ones on average, and anion vacancies' 0.5 eV."}}, "run_times": {"this_property": ["Our DFT code, r²SCAN single point, 2 runs (14 atoms): 17 s (32 k-points) and 29 s (100 k-points) on 4 vCPUs (AMD EPYC).", "Our DFT code, r²SCAN single point with band energies (14 atoms, 64 k-points, bands at 59 k-points): 21 s on 16 vCPUs (AMD EPYC).", "Our DFT code, r²SCAN single point with band energies (14 atoms, 64 k-points, bands at 14 k-points): 31 s on 4 vCPUs (AMD EPYC).", "Our DFT code, HSE06 single point with band energies (14 atoms, 75 k-points, bands at 2 k-points): 4.1 min on 16 vCPUs (AMD EPYC).", "Our DFT code, r²SCAN single point with band energies (14 atoms, 75 k-points, bands at 4 k-points): 15 s on 4 vCPUs (AMD EPYC).", "Our DFT code, r²SCAN DFPT Γ-point phonons, permittivity and Born charges with their ground state (14 atoms, 100 k-points, 405-point k-mesh for the density and further k-points of its own for the field's response): 4.1 min on 16 vCPUs (AMD EPYC).", "pydefect, finite-size charge corrections, 8 runs: 2 s each on 4 vCPUs (AMD EPYC), summing to 16 s.", "Its runs, timed or not, include those on the perfect crystal, and the semilocal search for the defect's structures."]}}